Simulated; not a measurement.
{"formula": "Na2B4O7", "space_group": "P-1", "property": "relaxed structure and ground state", "method": {"name": "BEEF-vdW", "program": "VASP 6.6.1", "in_general": "The crystal is relaxed with density functional theory in VASP, a plane-wave PAW code, using BEEF-vdW, a nonlocal van der Waals functional that was trained on molecules, solids and surfaces, with spin. DFT starts from a learned potential's guess (PET-MAD or PET-OMat) where that lies near the starting structure, and from the starting structure too where the guess goes far. A few collinear magnetic orders are tried wherever a moment survives, and the relaxation keeps the starting symmetry unless such an order lowers it. All this is at 0 K, for perfectly ordered crystals, without zero-point energy, spin–orbit coupling or a Hubbard U. VASP gives the energies, forces and stresses, and our own optimiser moves the atoms and the cell, with the stress corrected for the finite cutoff."}, "values": {"volume_Å3_per_atom": 11.73, "density_g_per_cm3": 2.19, "formation_energy_eV_per_atom": -2.354, "band_gap_eV": 4.49, "least_direct_gap_eV": 4.54, "magnetic_order": "none"}, "structure": {"cell": {"a": 6.609, "b": 8.727, "c": 10.628, "alpha": 93.28, "beta": 94.63, "gamma": 90.79}, "sites": [["Na", "2i", 0.0219, 0.04, 0.2716], ["Na", "2i", 0.0629, 0.5795, 0.6448], ["Na", "2i", 0.3284, 0.1619, 0.4799], ["Na", "2i", 0.388, 0.3616, 0.8863], ["B", "2i", 0.107, 0.3142, 0.0765], ["B", "2i", 0.1548, 0.7502, 0.0917], ["B", "2i", 0.168, 0.7766, 0.4724], ["B", "2i", 0.2526, 0.7413, 0.8707], ["B", "2i", 0.3411, 0.5572, 0.3632], ["B", "2i", 0.3798, 0.8177, 0.2997], ["B", "2i", 0.4281, 0.323, 0.2266], ["B", "2i", 0.4502, 0.9461, 0.7793], ["O", "2i", 0.0227, 0.8162, 0.544], ["O", "2i", 0.0304, 0.7078, 0.8371], ["O", "2i", 0.0492, 0.2897, 0.9465], ["O", "2i", 0.1898, 0.8116, 0.2125], ["O", "2i", 0.1925, 0.6124, 0.4407], ["O", "2i", 0.2864, 0.9034, 0.8412], ["O", "2i", 0.3015, 0.7275, 0.0098], ["O", "2i", 0.3026, 0.3591, 0.1081], ["O", "2i", 0.3118, 0.8745, 0.4247], ["O", "2i", 0.3509, 0.4026, 0.3416], ["O", "2i", 0.363, 0.6353, 0.792], ["O", "2i", 0.4007, 0.1557, 0.2506], ["O", "2i", 0.4531, 0.094, 0.7408], ["O", "2i", 0.4614, 0.6599, 0.3096]], "relaxed_in": "BEEF-vdW", "starting_structure": "a measured one from the Crystallography Open Database", "before_relaxation": {"space_group": "P-1", "cell": {"a": 6.549, "b": 8.626, "c": 10.491, "alpha": 93.25, "beta": 94.87, "gamma": 90.84}, "sites": [["Na", "2i", 0.0229, 0.0362, 0.2725], ["Na", "2i", 0.0608, 0.5781, 0.6437], ["Na", "2i", 0.3247, 0.1606, 0.4823], ["Na", "2i", 0.3898, 0.367, 0.8875], ["B", "2i", 0.1079, 0.3192, 0.0778], ["B", "2i", 0.1555, 0.7444, 0.0909], ["B", "2i", 0.1715, 0.7778, 0.4741], ["B", "2i", 0.2507, 0.7399, 0.8685], ["B", "2i", 0.3445, 0.556, 0.3666], ["B", "2i", 0.3817, 0.8155, 0.2994], ["B", "2i", 0.4291, 0.3227, 0.2288], ["B", "2i", 0.4489, 0.9466, 0.7797], ["O", "2i", 0.0253, 0.8189, 0.5449], ["O", "2i", 0.0281, 0.7053, 0.8351], ["O", "2i", 0.049, 0.2966, 0.9473], ["O", "2i", 0.1913, 0.8067, 0.2124], ["O", "2i", 0.1965, 0.6127, 0.4443], ["O", "2i", 0.284, 0.9026, 0.8408], ["O", "2i", 0.3016, 0.7226, 0.008], ["O", "2i", 0.3049, 0.3636, 0.1101], ["O", "2i", 0.3144, 0.8756, 0.4243], ["O", "2i", 0.3513, 0.4007, 0.345], ["O", "2i", 0.3607, 0.6348, 0.7879], ["O", "2i", 0.4005, 0.1544, 0.2497], ["O", "2i", 0.4516, 0.096, 0.7425], ["O", "2i", 0.4653, 0.6584, 0.3116]]}}, "measured": ["Measured at 298 K: a = 6.549 Å, b = 8.626 Å, c = 10.491 Å, α = 93.25°, β = 94.87° and γ = 90.84° (Nishiyasu and Kyono, Journal of Mineralogical and Petrological Sciences, 2023; COD 1570775). The relaxed volume is 3.5% larger. In the measured cell, the relaxed fractional coordinates put every atom within 0.06 Å of its measured place."], "notes_on_the_results": {"notes": ["Relaxed Na₂B₄O₇: space group P-1, 52 atoms in the primitive cell, 11.73 Å³ per atom, 2.19 g/cm³", "Neighbours: Na1 and Na4 have 6 O at 2.31 to 2.87 Å [more O from 3.16 Å]. Na2 has 6 O (5 at 2.30 to 2.45 and 1 at 2.76 Å). Na3 has 7 O at 2.33 to 2.92 Å. B1, B2, B3, B5 and B8 have 3 O at 1.31 to 1.47 Å. B4, B6 and B7 have 4 O at 1.45 to 1.51 Å. O1 has 1 B at 1.31 Å and 3 Na (1 at 2.31, 1 at 2.33 and 1 at 2.39 Å). O2, O5, O11 and O12 have 2 B at 1.36 to 1.51 Å (117 to 124° apart) and 2 Na at 2.30 to 2.72 Å. O3, O4, O6, O7 and O8 have 2 B at 1.36 to 1.50 Å (119 to 130° apart) and 1 Na at 2.35 to 2.47 Å. O9 has 2 B at 1.41 and 1.50 Å (114° apart) and 3 Na (2 at 2.54 and 1 at 2.87 Å). O10 and O13 have 2 B at 1.36 to 1.50 Å (125 to 129° apart) and 2 Na at 2.64 to 2.92 Å. O14 has 2 B at 1.37 and 1.49 Å (116° apart) and 2 Na at 2.38 and 2.90 Å. The shortest Na–B distance is 2.71 Å and Na–Na 3.01 Å.", "Formation energy: −2.354 eV per atom, from bcc Na (space group Im-3m), α-rhombohedral B (space group R-3m) and O₂ molecules.", "Magnetism: no moments survive from a start with parallel spins.", "Band gap (BEEF-vdW): 4.49 eV, indirect, from the zone-boundary point k = (0, 0.5, −0.5) to Γ. The least direct gap is 4.54 eV, at Γ. Here k is in the reciprocal axes of the conventional cell."]}, "run_times": {"this_calculation": ["The learned potential PET-MAD, first guess at the structure, which DFT may not use (52 atoms): 20 s on 4 vCPUs (Intel Xeon).", "VASP, BEEF-vdW single point, 2 runs (52 atoms): 5.0 min (12 k-points, spin-polarised, light settings) and 11 min (40 k-points) on 32 vCPUs (AMD EPYC).", "The learned potential PET-OMat, finite-difference Hessian to precondition DFT's relaxation (52 atoms): 38 s on 4 vCPUs (AMD EPYC).", "VASP, BEEF-vdW relaxation (52 atoms, 12 k-points, 5 steps): 9.2 min on 32 vCPUs (Intel Xeon).", "VASP, BEEF-vdW single point with band energies (52 atoms, 18 k-points, bands at 123 k-points): 24 min on 32 vCPUs (AMD EPYC).", "Together these used 26 vCPU-hours."]}}